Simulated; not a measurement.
{"formula": "CeB12H12", "space_group": "P31c", "property": "magnetic ground state among collinear orders", "method": {"name": "r²SCAN", "program": "dft", "known_error": "On compounds of Ce, Yb and the actinides in our tests, it told rightly whether a magnet has a net moment or is an antiferromagnet in 29 of 41, and gave moments to 30 of 43 that have no magnetic order. Its competing phases and elements may have used any of our builds. Put on one zero, their energies agreed within 0.13 meV per atom in nine of ten, but about one magnetic run in fifty ended in another state."}, "notes": ["The moments are spins alone, and a site's is that within a sphere whose radius is about 0.4 of its atom's shortest bond.", "r²SCAN leaves the 4f electron of trivalent Ce at the Fermi level, which can make an insulator a metal. A partly filled 4f shell has several states in r²SCAN, and a calculation can end in one that is up to 0.1 eV per atom above the lowest.", "Beside the open 4f shell of trivalent Ce, Eu or Yb, the gap in r²SCAN usually opens at the 4f levels, and was 4 to 8 times too narrow in our tests on five oxides.", "The moment on Ce is the spin alone, without the orbital moment, which opposes the spin and is usually larger."], "caution": "Some of these results are doubtful; see the notes after them.", "structure": {"cell": {"a": 7.023, "c": 11.398}, "sites": [["Ce", "2b", "1/3", "2/3", -0.0029], ["B", "6c", 0.0716, 0.4713, 0.3422], ["B", "6c", 0.136, 0.7323, 0.3982], ["B", "6c", 0.1718, 0.5445, 0.487], ["B", "6c", 0.2127, 0.7083, 0.2528], ["H", "6c", -0.0024, 0.7786, 0.4205], ["H", "6c", 0.0613, 0.458, 0.5721], ["H", "6c", 0.1134, 0.447, 0.8174], ["H", "6c", 0.1261, 0.7395, 0.1697]], "relaxed_in": "r²SCAN", "starting_structure": "a guess, made by putting other elements into another crystal's structure, and relaxing or resizing it with learned potentials"}, "values": {"magnetic_order": "ferromagnetic", "kind_of_order_is_decided_in_this_method": false, "net_moment_μB_per_formula_unit": 2.0, "magnetisation_T": 0.096, "site_moments_μB": {"Ce": 1.6}, "list_of_orders_from_another_structure_or_filling": [{"order": "spins opposed in half of the Ce–Ce pairs at 6.98 Å and 2/3 at 7.00 Å", "energy_meV_per_magnetic_atom": -65}, {"order": "spins opposed in 1/3 of the Ce–Ce pairs at 6.98 Å and 2/3 at 7.00 Å", "energy_meV_per_magnetic_atom": -61}, {"order": "spins opposed in all of the Ce–Ce pairs at 6.98 Å and none at 7.00 Å", "energy_meV_per_magnetic_atom": -24}, {"order": "spins opposed in 2/3 of the Ce–Ce pairs at 6.98 Å and 2/3 at 7.00 Å", "energy_meV_per_magnetic_atom": -23}, {"order": "parallel spins", "energy_meV_per_magnetic_atom": 0}]}, "ground_state": {"method": "r²SCAN", "program": "dft", "energy_above_hull_meV_per_atom": 0}, "notes_on_the_results": {"notes": ["By their coarse meshes of k-points, the list's energies can be several meV off.", "The magnetic order is undecided, since an order that lay near or below parallel spins in rougher runs has no final run on this structure. The values are for the lowest that has one.", "This is the lowest state found from seven collinear starts. The list's distances and energies, per Ce, are from rougher runs with fewer k-points, on the structure to which parallel spins first relaxed. With the two compared states relaxed and with the full k-points, the best other state (spins opposed in all of the pairs at 6.98 Å and none at 7.00 Å) lies 4.8 meV per Ce higher. The list leaves out further states, from +78 up.", "Parallel spins gain 142 meV per Ce by a distortion that changes the crystal's symmetry, to which an opposed order led. Much of that gain may come from another filling of the f orbitals, and not from the atoms' moves.", "A distortion to a lower symmetry shifts atoms by up to 0.04 Å, which is averaged out in the structure that is given.", "Another order, which lay 61 meV per Ce below parallel spins in the rougher runs, has no final run on this state's structure. So their lead may be smaller.", "The list is from before parallel spins gained 142 meV per Ce, so its differences hold much of that gain, and aren't couplings of the spins."]}}